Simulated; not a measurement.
{"material": "ZrCr₂ on GaN(000-1)", "family": "contacts to nitride semiconductors", "design": {"semiconductor": "GaN", "face": "(000-1)", "contact": "ZrCr2"}, "name": "ZrCr₂ on GaN(000-1)", "semiconductor": "GaN", "semiconductor_face": "(000-1)", "contact": "ZrCr2", "contact_structure": "relaxed from COD 1524738", "contact_space_group": "Fd-3m", "spin": "none, so any magnetic order is left out", "terminating_element": null, "segregated_element": null, "method": "Periodic cells of alternating semiconductor and contact, each with two interfaces and its own orientation of the contact, which takes the strain. The learned potential PET-MAD chose each cell's endings and arrangement. Our DFT code then relaxed all but the semiconductor's middle in r²SCAN (PAW, 480 eV). A barrier joins r²SCAN's Fermi level to the bulk's HSE06 band edges through the electrostatic potential in that middle, with spin–orbit coupling in the valence edge. It is the named face's, and the interface energy is the mean of that face's and the opposite one's. The interface energy is against the bulk semiconductor and the strained contact, whose strain energy is the learned potential's, at the chemical potentials given, which are in the middle of any range that is left free, and against the pure element for any added atoms. That with no reservoir has each cell at the potentials that favour it least, of those that the two crystals allow. A relaxation has settled once its forces are under 0.12 eV/Å and the next step promises under 0.03 eV, or once they are under 0.35 eV/Å and two steps have gained under 0.03 eV.", "check_against_measurements": {"summary": "This method failed its comparison with measurements on such contacts. Against published electron barriers of 13 contacts on GaN and AlN, it was 1.16 eV off (root mean square), though studies of n-type and p-type layers differ by more than that among themselves. Within one study, the difference between two contacts was 1.00 eV off, which is worse than the 0.42 eV of predicting none. AlGaN₂, BN, most compounds and interface energies are unchecked. That comparison came before the search was made to favour stoichiometric faces, and a rerun of most of its cases was still worse than predicting none. The calculated gaps of GaN and AlN are 3.15 and 5.61 eV, against a measured 3.43 (Liu et al., MRS Proceedings) and 6.02 (Physical Review B 82, 075208, 2010). So these values are this method's, and aren't known to be a real contact's.", "properties": {}}, "notes": ["on this polar face the barrier is rough, as the potential's slope in the semiconductor's middle is followed in a straight line to the face", "every interface is clean and at 0 K; the search lets the outer 3 to 4 Å of each crystal mix, which for a reactive metal can take up most or all of the contact, as that may be only 11 Å thick", "the search is short and can miss the lowest arrangement, and the barriers have no image lowering or band bending", "the k-mesh is shifted to leave out the zone's centre, so states at a band's very edge aren't sampled; a negative barrier means that the Fermi level lies in the band, and its size is rough", "VASP supplied the band edges' small steps from the k-mesh to the true extrema, and the spin–orbit shift", "in choosing the cells, any more or less N than a stoichiometric face has was priced at whichever end of the semiconductor's range of chemical potentials favours it least", "the search could add or remove outer atoms, so the element that meets the contact needn't be the one that usually ends this face"], "caution": "Some of these results are doubtful; see the notes after them.", "electron_barrier_eV": 1.23, "hole_barrier_eV": 1.92, "hse06_band_gap_eV": 3.15, "interface_energy_J_per_m2": -0.24, "interface_energy_with_no_reservoir_J_per_m2": 0.27, "values_are": "means over the cells", "cells_without_a_result": 0, "barrier_standard_error_eV": 0.27, "barrier_standard_error_is": "from the 0.27 eV by which such a contact's cells usually scatter", "chemical_potentials_against_the_elements_eV": {"Ga": -0.65, "N": -0.65, "Zr": 0.0, "Cr": 0.0}, "cells": [{"contact_face": "(111)", "contact_strains_percent": [-3.1, -3.1], "area_angstrom2": 61.6, "formula": "Cr39Ga56N62Zr27", "electron_barrier_eV": 1.23, "hole_barrier_eV": 1.92, "interface_energy_J_per_m2": -0.24, "rough_electron_barrier_at_the_opposite_face_eV": 0.77, "depth_of_the_deepest_atom_whose_bonding_differs_from_the_bulks_angstrom": 5.3, "k_mesh": [4, 4, 1], "largest_force_eV_per_angstrom": 0.022, "relaxation_settled": true, "thickest_mixed_layer_angstrom": 3.5, "contact_atoms": 66, "contact_atoms_over_3.6_angstrom_from_the_semiconductors": 30, "structure_from_the_learned_potential": {"lattice_angstrom": [[6.377, 5.523, 0.0], [-7.971, 2.761, 0.0], [-4.533, -0.933, 39.207]], "species": ["Cr", "Cr", "Cr", "Cr", "Cr", "Cr", "Cr", "Cr", "Cr", "N", "Zr", "Zr", "Zr", "Cr", "Cr", "Cr", "Zr", "N", "Zr", "Zr", "N", "N", "N", "N", "N", "Zr", "Ga", "N", "Ga", "N", "Ga", "Ga", "N", "N", "N", "N", "N", "Ga", "Ga", "Ga", "Ga", "Ga", "Ga", "Ga", "Ga", "Ga", "Ga", "N", "N", "N", "N", "N", "N", "N", "Ga", "Ga", "Ga", "Ga", "Ga", "Ga", "Ga", "N", "N", "N", "N", "N", "N", "N", "Ga", "Ga", "Ga", "Ga", "Ga", "Ga", "Ga", "N", "N", "N", "N", "N", "N", "N", "Ga", "Ga", "Ga", "Ga", "Ga", "Ga", "Ga", "N", "N", "N", "N", "N", "N", "N", "Ga", "Ga", "Ga", "Ga", "Ga", "Ga", "Ga", "N", "N", "N", "N", "N", "N", "N", "Ga", "Ga", "Ga", "Ga", "Ga", "Ga", "Ga", "N", "N", "N", "N", "N", "N", "N", "Ga", "Ga", "Ga", "Ga", "Ga", "Ga", "Ga", "N", "Zr", "Zr", "Zr", "N", "N", "N", "N", "Zr", "Zr", "N", "Cr", "Zr", "Cr", "Zr", "Cr", "Zr", "Cr", "Cr", "Cr", "Cr", "Cr", "Cr", "Cr", "Cr", "Cr", "Zr", "Zr", "Zr", "Cr", "Cr", "Cr", "Zr", "Zr", "Zr", "Cr", "Cr", "Cr", "Cr", "Cr", "Cr", "Cr", "Cr", "Cr", "Zr", "Zr", "Zr", "Cr", "Cr", "Cr", "Zr", "Zr", "Zr"], "cartesian_positions_angstrom": [[-1.985, 5.204, -14.338], [2.158, 3.973, -14.102], [-0.998, 1.132, -14.056], [-2.638, 2.922, -14.1], [1.397, 1.689, -14.03], [2.971, 6.225, -14.041], [-4.233, 4.87, -14.026], [0.511, 5.845, -14.027], [-0.96, 7.616, -13.974], [-1.28, 5.769, -12.746], [4.728, 4.357, -12.501], [-0.313, 3.552, -12.638], [-4.788, 2.694, -12.309], [0.421, 0.765, -11.935], [2.031, 5.365, -11.953], [-2.831, 4.614, -11.895], [2.347, 2.731, -11.017], [3.366, 4.726, -10.806], [-0.332, 6.476, -10.946], [-2.19, 1.419, -10.934], [5.816, 5.239, -10.739], [0.709, 4.331, -11.085], [-6.176, 3.306, -10.689], [2.014, 6.878, -10.644], [-3.531, 4.956, -10.265], [4.671, 4.259, -9.225], [-0.081, 3.742, -9.416], [-1.735, 2.731, -9.247], [-6.443, 3.502, -8.674], [1.497, 2.68, -8.992], [-3.272, 3.877, -8.607], [1.773, 6.526, -8.672], [-0.035, 5.668, -8.979], [3.162, 5.448, -7.736], [6.342, 5.508, -7.683], [-4.762, 2.798, -7.819], [-3.018, 5.507, -7.541], [-1.455, 1.489, -7.694], [2.238, 3.612, -7.54], [-1.094, 6.121, -7.492], [-4.774, 2.769, -5.704], [-3.189, 5.506, -5.541], [-1.59, 2.714, -5.554], [-0.024, 5.532, -5.476], [0.011, 0.005, -5.539], [1.597, 2.8, -5.434], [3.188, 5.524, -5.537], [-6.354, 3.679, -4.95], [3.236, 3.707, -4.841], [-3.198, 3.655, -4.943], [-1.647, 6.479, -4.825], [-1.592, 0.87, -4.863], [-0.034, 3.677, -4.846], [1.606, 6.467, -4.941], [-6.377, 3.682, -2.917], [3.188, 3.682, -2.917], [-3.188, 3.682, -2.917], [-1.594, 6.443, -2.917], [-1.594, 0.92, -2.917], [0.0, 3.682, -2.917], [1.594, 6.443, -2.917], [-4.783, 2.761, -2.277], [-3.188, 5.522, -2.277], [-1.594, 2.761, -2.277], [0.0, 5.522, -2.277], [0.0, 0.0, -2.277], [1.594, 2.761, -2.277], [3.188, 5.522, -2.277], [-4.783, 2.761, -0.32], [-3.188, 5.522, -0.32], [-1.594, 2.761, -0.32], [0.0, 5.522, -0.32], [0.0, 0.0, -0.32], [1.594, 2.761, -0.32], [3.188, 5.522, -0.32], [-6.377, 3.682, 0.32], [3.188, 3.682, 0.32], [-3.188, 3.682, 0.32], [-1.594, 6.443, 0.32], [-1.594, 0.92, 0.32], [0.0, 3.682, 0.32], [1.594, 6.443, 0.32], [-6.377, 3.682, 2.277], [3.188, 3.682, 2.277], [-3.188, 3.682, 2.277], [-1.594, 6.443, 2.277], [-1.594, 0.92, 2.277], [0.0, 3.682, 2.277], [1.594, 6.443, 2.277], [-4.783, 2.761, 2.917], [-3.188, 5.522, 2.917], [-1.594, 2.761, 2.917], [0.0, 5.522, 2.917], [0.0, 0.0, 2.917], [1.594, 2.761, 2.917], [3.188, 5.522, 2.917], [-4.783, 2.774, 4.878], [-3.188, 5.511, 4.865], [-1.594, 2.775, 4.871], [0.004, 5.516, 4.858], [0.019, 0.011, 4.871], [1.581, 2.749, 4.87], [3.184, 5.533, 4.855], [-6.363, 3.685, 5.575], [3.178, 3.68, 5.448], [-3.188, 3.673, 5.552], [-1.589, 6.442, 5.471], [-1.592, 0.929, 5.47], [0.002, 3.685, 5.54], [1.582, 6.452, 5.5], [-1.585, 6.45, 7.403], [-1.603, 0.932, 7.403], [0.006, 3.688, 7.507], [1.565, 6.446, 7.44], [-3.181, 3.671, 7.532], [3.165, 3.695, 7.367], [-6.351, 3.682, 7.574], [-3.205, 5.562, 7.99], [-1.619, 8.281, 8.043], [-0.031, 5.537, 8.132], [-1.564, 2.739, 8.137], [3.17, 5.526, 7.974], [1.621, 2.793, 8.147], [-4.753, 2.728, 8.238], [-3.289, 5.931, 9.883], [-1.905, 8.201, 9.979], [-0.136, 5.69, 10.128], [-1.457, 2.506, 10.113], [1.86, 3.021, 10.107], [3.234, 5.45, 9.941], [-4.452, 2.053, 10.142], [-4.613, 2.956, 11.868], [1.368, 0.769, 11.918], [-3.001, 4.299, 11.933], [0.422, 3.967, 12.53], [-1.397, 4.329, 13.414], [0.547, 2.057, 13.367], [4.001, 2.727, 13.38], [-2.758, 0.997, 13.695], [4.779, 4.702, 13.755], [-4.496, 2.43, 13.973], [1.15, 4.476, 14.553], [0.734, 0.476, 14.515], [-1.331, 2.28, 14.578], [-2.849, 4.613, 14.646], [2.349, 2.652, 14.818], [2.506, 5.603, 14.867], [-0.483, 5.937, 14.893], [5.945, 5.288, 16.535], [1.882, 0.21, 16.578], [5.047, 3.029, 16.602], [-3.74, 3.532, 16.615], [0.947, 4.294, 16.6], [1.869, 6.73, 16.698], [3.555, 4.811, 16.669], [-1.357, 3.988, 16.834], [0.322, 2.037, 16.816], [2.633, 2.556, 18.18], [-2.109, 1.616, 18.114], [-0.516, 6.206, 18.198], [-4.789, 2.541, 18.739], [4.784, 4.368, 18.728], [-0.023, 3.452, 18.891], [2.134, 5.29, 19.309], [-2.695, 4.378, 19.33], [0.517, 0.662, 19.303], [2.907, 1.113, 20.848], [4.492, 5.742, 20.876], [-0.285, 4.848, 20.914], [-3.458, 2.057, 20.874], [6.064, 3.903, 20.868], [1.314, 2.978, 20.886], [0.529, 7.109, 20.871], [3.69, 3.439, 20.902], [-1.101, 2.518, 20.902], [2.144, 5.27, 22.484], [-2.69, 4.385, 22.476], [0.484, 0.644, 22.41], [2.634, 2.51, 22.988], [-2.144, 1.624, 23.022], [-0.536, 6.172, 22.995], [-4.804, 2.513, 23.487], [4.774, 4.374, 23.628], [0.004, 3.446, 23.54]]}, "structure_relaxed_in_r2scan": {"lattice_angstrom": [[6.377, 5.523, 0.0], [-7.971, 2.761, 0.0], [-4.472, -0.89, 39.13]], "species": ["Cr", "Cr", "Cr", "Cr", "Cr", "Cr", "Cr", "Cr", "Cr", "N", "Zr", "Zr", "Zr", "Cr", "Cr", "Cr", "Zr", "N", "Zr", "Zr", "N", "N", "N", "N", "N", "Zr", "Ga", "N", "Ga", "N", "Ga", "Ga", "N", "N", "N", "N", "N", "Ga", "Ga", "Ga", "Ga", "Ga", "Ga", "Ga", "Ga", "Ga", "Ga", "N", "N", "N", "N", "N", "N", "N", "Ga", "Ga", "Ga", "Ga", "Ga", "Ga", "Ga", "N", "N", "N", "N", "N", "N", "N", "Ga", "Ga", "Ga", "Ga", "Ga", "Ga", "Ga", "N", "N", "N", "N", "N", "N", "N", "Ga", "Ga", "Ga", "Ga", "Ga", "Ga", "Ga", "N", "N", "N", "N", "N", "N", "N", "Ga", "Ga", "Ga", "Ga", "Ga", "Ga", "Ga", "N", "N", "N", "N", "N", "N", "N", "Ga", "Ga", "Ga", "Ga", "Ga", "Ga", "Ga", "N", "N", "N", "N", "N", "N", "N", "Ga", "Ga", "Ga", "Ga", "Ga", "Ga", "Ga", "N", "Zr", "Zr", "Zr", "N", "N", "N", "N", "Zr", "Zr", "N", "Cr", "Zr", "Cr", "Zr", "Cr", "Zr", "Cr", "Cr", "Cr", "Cr", "Cr", "Cr", "Cr", "Cr", "Cr", "Zr", "Zr", "Zr", "Cr", "Cr", "Cr", "Zr", "Zr", "Zr", "Cr", "Cr", "Cr", "Cr", "Cr", "Cr", "Cr", "Cr", "Cr", "Zr", "Zr", "Zr", "Cr", "Cr", "Cr", "Zr", "Zr", "Zr"], "cartesian_positions_angstrom": [[-1.984, 5.194, -14.293], [2.119, 3.953, -14.072], [-1.033, 1.122, -14.02], [-2.67, 2.917, -14.099], [1.336, 1.659, -14.008], [2.95, 6.197, -14.022], [-4.295, 4.862, -14.046], [0.503, 5.807, -14.005], [-1.02, 7.598, -14.011], [-1.313, 5.788, -12.69], [4.705, 4.349, -12.473], [-0.371, 3.55, -12.593], [-4.821, 2.71, -12.297], [0.386, 0.82, -11.948], [1.975, 5.347, -11.937], [-2.854, 4.617, -11.897], [2.326, 2.748, -11.012], [3.331, 4.736, -10.764], [-0.347, 6.53, -10.892], [-2.218, 1.396, -10.929], [5.792, 5.225, -10.73], [0.664, 4.369, -11.077], [-6.201, 3.319, -10.697], [1.999, 6.902, -10.646], [-3.549, 4.959, -10.254], [4.642, 4.259, -9.21], [-0.118, 3.742, -9.413], [-1.76, 2.715, -9.232], [-6.455, 3.507, -8.666], [1.463, 2.682, -8.984], [-3.272, 3.894, -8.593], [1.781, 6.542, -8.671], [-0.012, 5.665, -8.962], [3.144, 5.425, -7.723], [6.32, 5.511, -7.672], [-4.767, 2.812, -7.808], [-2.979, 5.516, -7.531], [-1.417, 1.519, -7.696], [2.129, 3.676, -7.55], [-1.096, 6.124, -7.496], [-4.772, 2.769, -5.701], [-3.18, 5.508, -5.544], [-1.584, 2.718, -5.544], [-0.017, 5.535, -5.481], [0.008, 0.004, -5.546], [1.594, 2.806, -5.435], [3.193, 5.518, -5.55], [-6.357, 3.681, -4.947], [3.24, 3.7, -4.837], [-3.196, 3.659, -4.938], [-1.64, 6.481, -4.817], [-1.594, 0.872, -4.854], [-0.033, 3.684, -4.833], [1.614, 6.467, -4.931], [-6.377, 3.682, -2.917], [3.188, 3.682, -2.917], [-3.188, 3.682, -2.917], [-1.594, 6.443, -2.917], [-1.594, 0.92, -2.917], [0.0, 3.682, -2.917], [1.594, 6.443, -2.917], [-4.783, 2.761, -2.277], [-3.188, 5.522, -2.277], [-1.594, 2.761, -2.277], [0.0, 5.522, -2.277], [0.0, 0.0, -2.277], [1.594, 2.761, -2.277], [3.188, 5.522, -2.277], [-4.783, 2.761, -0.32], [-3.188, 5.522, -0.32], [-1.594, 2.761, -0.32], [0.0, 5.522, -0.32], [0.0, 0.0, -0.32], [1.594, 2.761, -0.32], [3.188, 5.522, -0.32], [-6.377, 3.682, 0.32], [3.188, 3.682, 0.32], [-3.188, 3.682, 0.32], [-1.594, 6.443, 0.32], [-1.594, 0.92, 0.32], [0.0, 3.682, 0.32], [1.594, 6.443, 0.32], [-6.377, 3.682, 2.277], [3.188, 3.682, 2.277], [-3.188, 3.682, 2.277], [-1.594, 6.443, 2.277], [-1.594, 0.92, 2.277], [0.0, 3.682, 2.277], [1.594, 6.443, 2.277], [-4.783, 2.761, 2.917], [-3.188, 5.522, 2.917], [-1.594, 2.761, 2.917], [0.0, 5.522, 2.917], [0.0, 0.0, 2.917], [1.594, 2.761, 2.917], [3.188, 5.522, 2.917], [-4.786, 2.776, 4.888], [-3.188, 5.504, 4.872], [-1.6, 2.771, 4.877], [-0.003, 5.514, 4.864], [0.016, 0.003, 4.879], [1.577, 2.74, 4.875], [3.182, 5.529, 4.86], [-6.372, 3.678, 5.58], [3.177, 3.674, 5.432], [-3.188, 3.672, 5.562], [-1.595, 6.438, 5.48], [-1.591, 0.925, 5.465], [-0.002, 3.681, 5.526], [1.578, 6.451, 5.482], [-1.598, 6.438, 7.425], [-1.603, 0.926, 7.404], [-0.0, 3.678, 7.498], [1.563, 6.444, 7.426], [-3.182, 3.666, 7.563], [3.162, 3.681, 7.353], [-6.365, 3.67, 7.598], [-3.217, 5.556, 8.019], [-1.635, 8.265, 8.072], [-0.026, 5.527, 8.114], [-1.559, 2.729, 8.156], [3.168, 5.515, 7.936], [1.616, 2.788, 8.133], [-4.76, 2.72, 8.229], [-3.396, 5.948, 9.917], [-2.009, 8.136, 10.014], [-0.024, 5.627, 10.106], [-1.412, 2.473, 10.138], [1.801, 3.12, 10.084], [3.199, 5.453, 9.915], [-4.509, 2.009, 10.13], [-4.614, 2.963, 11.834], [1.37, 0.811, 11.851], [-2.987, 4.263, 11.932], [0.348, 3.906, 12.478], [-1.414, 4.26, 13.428], [0.551, 2.02, 13.35], [4.036, 2.748, 13.361], [-2.785, 0.97, 13.651], [4.782, 4.712, 13.681], [-4.485, 2.393, 13.918], [1.144, 4.482, 14.452], [0.735, 0.404, 14.493], [-1.344, 2.256, 14.566], [-2.891, 4.58, 14.659], [2.372, 2.68, 14.753], [2.521, 5.563, 14.863], [-0.466, 5.948, 14.869], [5.95, 5.34, 16.471], [1.931, 0.237, 16.521], [5.102, 3.056, 16.59], [-3.693, 3.478, 16.599], [0.967, 4.288, 16.557], [1.911, 6.704, 16.662], [3.579, 4.828, 16.639], [-1.336, 3.996, 16.794], [0.357, 2.042, 16.773], [2.684, 2.573, 18.124], [-2.091, 1.62, 18.111], [-0.483, 6.238, 18.144], [-4.745, 2.566, 18.71], [4.82, 4.39, 18.701], [0.015, 3.458, 18.833], [2.161, 5.312, 19.244], [-2.646, 4.408, 19.277], [0.564, 0.684, 19.252], [2.94, 1.172, 20.819], [4.534, 5.763, 20.83], [-0.245, 4.855, 20.856], [-3.44, 2.088, 20.825], [6.126, 3.924, 20.83], [1.357, 3.005, 20.826], [0.565, 7.137, 20.827], [3.737, 3.476, 20.845], [-1.059, 2.54, 20.845], [2.167, 5.303, 22.431], [-2.644, 4.404, 22.439], [0.532, 0.681, 22.372], [2.68, 2.547, 22.933], [-2.104, 1.639, 22.938], [-0.501, 6.214, 22.933], [-4.766, 2.54, 23.453], [4.816, 4.402, 23.569], [0.038, 3.471, 23.489]]}}], "notes_on_the_results": {"notes": ["in cell 1 the two interfaces together hold much more N than the semiconductor's formula gives, as the search could add and remove atoms; a real contact with less N to draw on could have another barrier", "in its cell the two crystals have mixed, so the interface isn't abrupt: the barrier there is that of the mixed layer found, and not of the contact's own crystal and face, and the interface energy includes the heat of that reaction, as far as this thin cell and short search let it go", "the search could add or remove atoms at the chemical potentials given, as if from a reservoir, and the interface energy includes what that gained; had the two crystals been their only source, with pure elements left over, the same cells would give 0.27 J/m², or less if those elements reacted in turn"]}, "run_times": ["structure search with the learned potential PET-MAD (184 atoms): 810 s on 16 vCPUs (Intel Xeon).", "r²SCAN relaxation in our DFT code (184 atoms): 477 s on 16 vCPUs (AMD EPYC).", "r²SCAN single point in our DFT code (184 atoms): 1,737 s on 16 vCPUs (AMD EPYC)."]}